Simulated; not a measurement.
{"formula": "AlPO4", "space_group": "P2/c", "property": "lattice thermal conductivity", "of": {"temperature_K": 300}, "method": {"name": "the phonons' Boltzmann equation with three-phonon, four-phonon and isotope scattering, and wave-like tunnelling between branches, on forces from r²SCAN", "program": "The DFT code, and phono3py 4.13, with our own scripts for the force constants, the four-phonon rates and the isotopes' scattering", "known_error": "In our test of r²SCAN near 300 K on 44 crystals that are bonded in three dimensions, it lay typically 13% above single crystals' measured values and 50% above polycrystals', and one in ten was off by a factor of 2. Our first tests had four-phonon rates from the quartic constants alone. With this record's method, on r²SCAN's or r²SCAN+rVV10's forces from the DFT code, 68 crystals' conductivities near 300 K lay a median of 12% above their measured values, and missed them by a factor of 1.3 on average. Most of those have no molecular ion."}, "notes": ["The conductivity is a mean over directions, for the perfect lattice as it is at 0 K, whether or not that survives to this temperature.", "The force constants were fitted to the forces in 70 randomly displaced supercells, with Born charges found by perturbation theory with r²SCAN.", "The strongest bonds set the cubic forces' share, which says little of a loosely held atom.", "The carriers' medians are weighted by the heat that each mode carries, and that of the free path needn't be the product of the other two. These medians follow whichever modes still carry the heat, so more scattering can raise them.", "The carriers' speed along a direction is only its part that way, and the figures that name no direction are of the mean.", "Branches are counted from the lowest at each wavevector.", "The phonons' mesh has 135 wavevectors, and a listed mode's share of the heat is that of all its equivalent wavevectors together. The modes nearest Γ also stand for the longer waves that the mesh misses, so their shares, and those of the lowest frequencies, depend on the mesh.", "Tunnelling between branches is in the conductivity, and is left out of the shares of the heat and of the medians.", "An element's sites are numbered in the order in which the structure lists them.", "Wavevectors q are in the reciprocal axes of the conventional cell.", "The remaining notes are on the crystal's structure and ground state.", "The gap in r²SCAN is typically 20 to 30% too narrow, by our tests."], "structure": {"cell": {"a": 10.88, "b": 4.872, "c": 8.74, "beta": 90.26}, "sites": [["Al", "2e", 0, 0.0372, 0.25], ["Al", "4g", 0.3342, 0.2446, 0.9844], ["P", "2f", 0.5, 0.4623, 0.25], ["P", "4g", 0.1668, 0.2605, 0.5154], ["O", "4g", 0.0689, 0.2374, 0.3904], ["O", "4g", 0.1145, 0.1649, 0.6683], ["O", "4g", 0.205, 0.4395, 0.0307], ["O", "4g", 0.2809, 0.0916, 0.4731], ["O", "4g", 0.3977, 0.3546, 0.8127], ["O", "4g", 0.4473, 0.2777, 0.1247]], "relaxed_in": "r²SCAN", "starting_structure": "a measured one from the Crystallography Open Database"}, "values": {"conductivity_W_per_m_K": 4.9, "conductivity_by_axis_W_per_m_K": {"a": 6.5, "b": 3.0, "c": 5.3}, "isotopically_pure_conductivity_W_per_m_K": 4.9, "conductivity_in_100_nm_grains_W_per_m_K": 3.7, "conductivity_by_axis_within_one_100_nm_grain_W_per_m_K": {"a": 4.8, "b": 2.1, "c": 4.2}, "frequency_below_which_heat_is_carried_in_100_nm_grains_cm-1": {"50%": 73, "90%": 312}, "percent_of_heat_by_the_lowest_three_branches_in_100_nm_grains": 49, "lattice_thermal_diffusivity_mm2_per_s": 2.5, "isochoric_heat_capacity_MJ_per_m3_K": 1.94, "heat_carriers": {"median_free_path_nm": 29, "median_speed_km_per_s": 2.9, "median_lifetime_ps": 9.3, "percent_of_heat_capacity_that_carries_half_the_heat": 1.2}, "heat_carriers_along_the_best_direction": {"median_speed_km_per_s": 2.7, "median_lifetime_ps": 11, "percent_of_heat_capacity_that_carries_half_the_heat": 0.57}, "heat_carriers_along_the_worst_direction": {"median_speed_km_per_s": 2.0, "median_lifetime_ps": 14, "percent_of_heat_capacity_that_carries_half_the_heat": 0.34}, "frequency_below_which_heat_is_carried_cm-1": {"50%": 62, "90%": 234}, "percent_of_heat_by_frequency_cm-1": {"0 to 50": 39, "50 to 100": 35, "100 to 150": 9, "150 to 200": 5, "200 to 250": 3, "250 to 300": 1, "300 to 350": 2, "350 to 400": 1, "over 400": 5}, "percent_of_heat_by_branch": {"1": 25, "2": 18, "3": 18, "4": 5, "5": 3, "6": 2, "7 to 108": 29}, "modes_that_carry_the_most_heat": [{"branch": 3, "at": "q = (1/3, 0, 0)", "equivalent_wavevectors": 2, "frequency_cm-1": 56, "speed_km_per_s": 5.0, "lifetime_ps": 21, "percent_of_heat": 3.8}, {"branch": 3, "at": "q = (0, 1/9, 0)", "equivalent_wavevectors": 2, "frequency_cm-1": 35, "speed_km_per_s": 4.3, "lifetime_ps": 31, "percent_of_heat": 2.8}, {"branch": 1, "at": "q = (1/3, 0, 0)", "equivalent_wavevectors": 2, "frequency_cm-1": 34, "speed_km_per_s": 3.6, "lifetime_ps": 27, "percent_of_heat": 2.5}, {"branch": 3, "at": "q = (1/3, 1/9, 0)", "equivalent_wavevectors": 4, "frequency_cm-1": 62, "speed_km_per_s": 4.3, "lifetime_ps": 11, "percent_of_heat": 2.2}, {"branch": 2, "at": "q = (0, 1/9, 0)", "equivalent_wavevectors": 2, "frequency_cm-1": 24, "speed_km_per_s": 3.1, "lifetime_ps": 48, "percent_of_heat": 2.2}, {"branch": 1, "at": "q = (0, 0, 1/5)", "equivalent_wavevectors": 2, "frequency_cm-1": 16, "speed_km_per_s": 2.5, "lifetime_ps": 69, "percent_of_heat": 2.1}, {"branch": 1, "at": "q = (1/3, 1/9, 1/5)", "equivalent_wavevectors": 4, "frequency_cm-1": 46, "speed_km_per_s": 3.2, "lifetime_ps": 22, "percent_of_heat": 2.0}, {"branch": 1, "at": "q = (1/3, 1/9, 0)", "equivalent_wavevectors": 4, "frequency_cm-1": 38, "speed_km_per_s": 3.4, "lifetime_ps": 16, "percent_of_heat": 2.0}], "heat_capacity_weighted_anharmonic_linewidth_percent_of_frequency": 1.6, "cubic_forces_at_classical_thermal_displacements_percent_of_harmonic": 13, "four_phonon_percent_of_heat_carrying_phonons_scattering": 6, "tunnelling_percent_of_conductivity": 11}, "ground_state": {"method": "r²SCAN", "program": "dft", "energy_above_hull_meV_per_atom": 0, "magnetic_order": "none"}, "notes_on_the_results": {"notes": ["The isotopes' scattering is by Tamura's formula, with each atom's density of modes from our own sum over 9,259 wavevectors, in place of phono3py's widths.", "The four-phonon rates are our own sum of the golden rule. Beside the quartic constants, their amplitude has the cubic ones in second order, which cancel much of the quartic term where stiff bonds swing.", "Resonances, which the three-phonon rates already count, are subtracted from the four-phonon ones, and a rate that then falls below zero is set to zero.", "The conductivity along a may not be converged, since the mesh of phonons has no more wavevectors along a than the coarser one that checks it.", "The conductivity would be 6% higher without four-phonon scattering, and unchanged in the relaxation-time approximation.", "Our own correction for the longest sound waves, which phono3py's mesh samples poorly, gives 15% of the conductivity.", "The grains' walls are taken to scatter every phonon. The conductivity in grains includes 0.52 W/(m K) of tunnelling, which was calculated again with the walls' scattering added to the modes' widths. The values by axis within one grain include tunnelling.", "Tunnelling isn't calculated again for the mean values without four-phonon scattering and with one isotope of each element, but is held at 0.52 W/(m K).", "By the fitted force constants, the lowest optical mode at Γ is 62 cm⁻¹, with 69% of its kinetic energy on O (20% on O4 and 14% on O2), 16% on P and 15% on Al; and the lowest mode of the waves that double the cell, at q = (0, 1/2, 0), is 48 cm⁻¹, with 63% of its kinetic energy on O (20% on O2 and 17% on O3), 22% on P (20% on P2) and 16% on Al (12% on Al1). A mode can be low because its atoms are heavy, so these shares needn't show which atom is held most loosely.", "A separate calculation of its harmonic spectrum, by frozen waves, found no imaginary mode at its own wavevectors."]}, "run_times": {"this_property": ["Drawing of randomly displaced supercells: 4 s on 4 vCPUs (AMD EPYC).", "r²SCAN single point, 74 runs: from 7 s (180 atoms, 1 k-point) to 29 s (180 atoms, 4 k-points) on 16 vCPUs (AMD EPYC), summing to 18 min.", "r²SCAN DFPT permittivity and Born charges with their ground state (36 atoms, 24 k-points, further k-points of its own for the field's response): 27 s on 16 vCPUs (AMD EPYC).", "phono3py and our own script, phonon Boltzmann transport with three-phonon scattering and randomly sampled four-phonon processes, after a fit of force constants to given forces (36 atoms, 135 three-phonon q-points): 21 min on 16 vCPUs (AMD EPYC).", "Together these used 11 vCPU-hours."]}}